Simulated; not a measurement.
{"formula": "Rb3TeF", "space_group": "Pm-3m", "property": "effective masses", "method": {"name": "r²SCAN+rVV10 without spin–orbit coupling or phonons, as the bare bands' conductivity masses, averaged over each edge's carriers at 300 K", "program": "The DFT code and BoltzTraP2 26.3.1", "known_error": "In our tests against HSE06 with spin–orbit coupling, r²SCAN's mean masses were 8% off for the electrons of 12 semiconductors and 13% off for the holes of nine, which were mostly too light."}, "notes": ["The distance to the next band is the least at one k-point, among the states within 0.1 eV of the edge.", "Spin–orbit coupling on its heavy atoms can change the masses markedly.", "Spin–orbit coupling splits a degenerate valence top, and in our tests on nine cubic crystals made the holes' density-of-states mass 1.8 times lighter.", "The remaining notes are on the crystal's structure and ground state.", "The gap in r²SCAN+rVV10 is typically 20 to 30% too narrow, by our tests.", "With spin–orbit coupling a gap in r²SCAN+rVV10 is usually too narrow, so it needn't be nearer the real one than the gap without."], "values": {"electron_mass_mₑ": 0.28, "electron_density_of_states_mass_mₑ": 0.27, "effective_density_of_conduction_states_at_300_K_per_cm3": 3.6e+18, "conduction_bottom_at": "Γ", "distance_to_the_next_conduction_band_eV": 0.5, "hole_mass_mₑ": 1.3, "hole_density_of_states_mass_mₑ": 2.7, "effective_density_of_valence_states_at_300_K_per_cm3": 1.1e+20, "valence_top_at": "Γ", "distance_to_the_next_valence_band_eV": 0.0}, "structure": {"cell": {"a": 5.469}, "sites": [["Rb", "3c", 0, 0.5, 0.5], ["Te", "1a", 0, 0, 0], ["F", "1b", 0.5, 0.5, 0.5]], "relaxed_in": "r²SCAN+rVV10", "starting_structure": "a calculated one from the Alexandria database"}, "ground_state": {"method": "r²SCAN+rVV10", "program": "dft", "energy_above_hull_meV_per_atom": 0, "magnetic_order": "none"}, "notes_on_the_results": {"notes": ["Three bands meet at the valence top, to within 5 meV."]}, "run_times": {"this_property": ["r²SCAN+rVV10 single point with band energies, 4 runs (5 atoms, 54 k-points): from 5 s (bands at 74 k-points) to 10 s (bands at 66 k-points) on 4 vCPUs (AMD EPYC), summing to 31 s.", "r²SCAN+rVV10 single point with band energies, 2 runs (5 atoms, 54 k-points, bands at 320 k-points): 6 to 7 s each on 16 vCPUs (Intel Xeon).", "BoltzTraP2, band interpolation and Boltzmann transport (5 atoms, 4 bands, 170 irreducible k-points): 10 s on 4 vCPUs (AMD EPYC).", "Together these used 6.2 vCPU-minutes."]}}